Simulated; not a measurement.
{"property": "capture of carriers at a defect's level", "host": "β-Ga₂O₃", "formula": "Ga2O3", "space_group": "C2/m", "defect": "C on a site of O next to Zn on a site of Ga", "symbol": "C_O–Zn_Ga", "level": "(+2/+1)", "lies_on": "site 2 of Ga's 2 kinds (6 O at a mean 2.00 Å in the crystal) and site 2 of O's 3 kinds (4 Ga at a mean 2.01 Å in the crystal)", "method": "Every value is calculated by DFT, and not measured, in our plane-wave PAW DFT code. Each is under its method's name: the screened hybrid HSE06; DD-r²SCAN, which is r²SCAN with a share of 1/ε∞ = 0.265 of unscreened exact exchange; the middle-range hybrid HISS; or plain r²SCAN, whose gap is too narrow. The cell has 170 sites, on r²SCAN's lattice, with one mean-value k-point and smooth cutoffs centred on 510 eV (HSE06 and HISS) and 540 eV (DD-r²SCAN and r²SCAN). Each charge's start came from a search of many sites, shapes and spins in r²SCAN and HSE06, on an earlier build. HSE06 relaxed those starts. To find two states that a downhill path joins, one charge's structure is then given the other charge and relaxed. Each method relaxed both states at those spins, and followed each along the line through the minima, with closed shells kept unpolarised. Lower electronic states were searched for at both minima's structures, and not at the other points. The points take a looser SCF tolerance than the default, which moved a test's energy by under 0.2 meV. Where the carrier leaves its orbital on the defect, the difference of the two curves is extended as a straight line. Levels have Kumagai and Oba's correction (Phys. Rev. B 89, 195205), and count from that method's own band edges. The ions beyond the cell are added, as a second vibration that a point charge displaces, to the relaxation energies, Huang–Rhys factors, light, barriers and cross-sections. Cross-sections follow Alkauskas, Yan and Van de Walle (Phys. Rev. B 90, 075202), on each method's anharmonic curves. All take HSE06's electron–phonon coupling with the bands within 26 meV of the edge, uncorrected for the cell's charge, and a point charge's Sommerfeld factor at HSE06's harmonic mean mass. That analysis is by our own code. There is no spin–orbit coupling, dispersion term, vibrational entropy or narrowing of the gap by vibrations.", "lab_check": {"result": "This kind missed most of the marks that were set before it was compared with measurements. Only its levels passed. The figures are HSE06's, mostly for Si, Ge and GaN, and no gate oxide or silicon nitride was checked.", "levels": "Passed in HSE06 and DD-r²SCAN, and missed in the other two. 55 of 57 were found, and missed by 0.13 eV on average (10% of the gap), and by up to 0.67. DD-r²SCAN's missed by 0.13, HISS's by 0.18 and r²SCAN's by 0.28. Differences within a host missed by 0.14 eV, which is 90% of their mean size, though those over 0.2 eV had the right sign in 93% of pairs. The only three in oxides (Ga₂O₃ and ZnO) were all about 0.4 eV too shallow (34 to 71% of their depth). HSE06's gaps of GaN and AlN are 8% too narrow, and the other hybrids' 5 to 16% too wide. Oxides' gaps may be further off.", "relaxation_energies": "Missed. 20 were too large by 0.17 eV on average (53% of the measured mean), as an offset and not a factor, and the other hybrids' were larger still. In GaN about 0.07 eV of that comes from how the measured ones are defined. Changes within a host were good to 28%, and those over 0.1 eV had the right sign in 96% of pairs. Ten phonon energies were 37% too low, largely as they leave out the ions beyond the cell.", "light": "Missed. All 16 energies were too low, by 0.45 eV on average (17%; DD-r²SCAN's missed by 12% and HISS's by 11%) and by up to 1.3 in ZnO, though changes over 0.2 eV within a host all had the right sign. Ten widths in GaN were within 11% on average, but their order was unreliable.", "cross_sections": "Missed badly. 30 of 44 got a value. The 16 that release under three times their relaxation energy were off by a median factor of 10, and by up to 10⁵. The other 14 were off by a median factor of about 6,000, and by up to 10¹⁰ or more, nearly all too low, as were all 7 at attractive centres.", "barriers": "Missed. The cross-sections' own had a value for only 11, which missed by 0.02 eV on average, or as much as their size. Of the 16 classical barriers on the curves, 8 were under 0.1 eV, and the rest were 0.12 to 2.3 eV. So a high barrier or a small cross-section here doesn't show that the real capture is slow."}, "known_error": "A random sample, of 69 levels of 25 defects, was repeated in HSE06 in a cell about twice as large, at one k-point. In gaps over 2 eV the levels moved by 0.3% of the gap on average, the relaxation energies by 1.5% of their mean and the barriers by 5% of theirs. In narrower gaps those were 1.3%, 7% and 27%, the last mostly in a few cases. Cross-sections typically moved under twofold, but at worst by over 10⁵ (in Ge). By the later, fuller set of those repeats, about one in nine distances between the minima, and one in seven Huang–Rhys factors, moved by 10% or more. Searching 26 crossings in all coordinates changed their barriers by about 20% of their mean, and lowered 5 by over 0.1 eV. In a small cell, VASP's HSE06 repeated 172 sums of the two relaxation energies to 0.3% of their mean in the wider gaps, and to 0.5% in the narrower. In one more it ended in another electronic state, and was 55% higher. A barrier that rests on an extended curve is rough. Searching 61 defects again, with three times the random moves, found a lower state at 7 of their 183 stable charges (4%).", "definitions": "Q is the mass-weighted distance along the straight line from the higher charge's minimum (x = 0) to the lower's (x = 1). A charge's relaxation energy is its energy at the other's structure above its own minimum. Its phonon energy is from the cell's curvature along Q about that minimum, and its Huang–Rhys factor counts the phonons in its relaxation. A barrier on the curves is the least classical energy at which the two states meet, with the carrier at its band's edge. Tunnelling or a crossing off the line can make a real activation energy far lower, and a repulsive centre's field adds to it. Marcus's is (released − λ)²/4λ, for the mean relaxation energy λ, where the two are within twofold. A capture is inverted if it releases more than the final charge's relaxation energy. Light's energies are vertical ones, between the level and that band's edge. They're given where they lie in the gap and both charges keep the carrier on the defect, and don't show that it glows. A width is at half height, for a Gaussian. It takes one vibration along the line for all those in the cell, and so is narrower than they would give wherever soft and stiff ones both take part. A cross-section is for direct capture by many phonons alone, into one final structure, and is the coefficient over √(3kT/m), with the density-of-states mass. It leaves out capture through excited or hydrogen-like states, other vibrations, Auger capture and light, so a real one can be far larger. The carrier is taken to be in its band, though many oxides trap holes by themselves. A host's atom between the sites, with an empty site beside it, has sometimes just swung aside by about 1 Å, with its bonds whole. A small v is a vacancy.", "notes_with_values_in_HSE06_unless_they_name_another_method": ["In this host HSE06 traps a hole with no defect, about 0.24 eV from its band's edge. So a defect binds one only by as much as its level is deeper than that.", "Some of these results are doubtful; see the notes after them."], "band_gap_eV": {"HSE06": 4.21, "DD-r²SCAN": 5.54, "HISS": 5.39, "r²SCAN": 3.02}, "level_above_valence_band_eV": {"HSE06": 3.35, "DD-r²SCAN": 4.16, "HISS": 4.07, "r²SCAN": 2.44}, "distance_between_the_minima_u½Å": {"HSE06": 2.65, "DD-r²SCAN": 2.62, "HISS": 2.58, "r²SCAN": 2.63}, "longest_move_of_an_atom_Å": {"HSE06": 0.2, "DD-r²SCAN": 0.21, "HISS": 0.2, "r²SCAN": 0.2}, "part_of_each_relaxation_energy_from_ions_beyond_the_cell_eV": 0.3, "states": [{"charge": 2, "net_spin_μB": 1, "structure_in_HSE06": "One C lies between the sites, with 2 O at 1.37 to 1.38 Å, 1 Ga at 2.06 Å and 1 Zn at 2.09 Å. One Zn lies 0.76 Å from a 6-fold site of Ga, with 3 O at 1.88 to 1.95 Å and 1 C at 2.09 Å. A 4-fold site of O is empty, 1.66 Å from the C and 2.36 Å from the Zn. Those two atoms are 2.09 Å apart. Of the host's other atoms, these have drawn apart: Ga–O from 1.94 to 2.57 Å and Ga–O from 1.94 to 2.56 Å.", "relaxation_energy_eV": {"HSE06": 1.34, "DD-r²SCAN": 1.44, "HISS": 1.45, "r²SCAN": 1.26}, "phonon_energy_meV": {"HSE06": 37, "DD-r²SCAN": 39, "HISS": 40, "r²SCAN": 37}, "Huang_Rhys_factor": {"HSE06": 32.0, "DD-r²SCAN": 33.0, "HISS": 33.0, "r²SCAN": 30.0}}, {"charge": 1, "net_spin_μB": 0, "structure_in_HSE06": "One C lies between the sites, with 2 O at 1.50 to 1.51 Å, 1 Zn at 1.95 Å and 1 Ga at 2.00 Å. One Zn lies 0.78 Å from a 6-fold site of Ga, with 3 O at 1.92 to 1.98 Å and 1 C at 1.95 Å. A 4-fold site of O is empty, 1.49 Å from the C and 2.29 Å from the Zn. Those two atoms are 1.95 Å apart.", "relaxation_energy_eV": {"HSE06": 1.2, "DD-r²SCAN": 1.33, "HISS": 1.37, "r²SCAN": 1.02}, "phonon_energy_meV": {"HSE06": 33, "DD-r²SCAN": 35, "HISS": 37, "r²SCAN": 33}, "Huang_Rhys_factor": {"HSE06": 31.0, "DD-r²SCAN": 33.0, "HISS": 33.0, "r²SCAN": 26.0}}], "electron_capture": {"reaction": "C_O–Zn_Ga(+2) + e⁻ → C_O–Zn_Ga(+1)", "centre": "attractive", "energy_released_eV": {"HSE06": 0.86, "DD-r²SCAN": 1.38, "HISS": 1.32, "r²SCAN": 0.58}, "barrier_rests_on_an_extended_curve_in": "DD-r²SCAN", "barrier_on_the_curves_eV": {"HSE06": 0.03, "DD-r²SCAN": 0.0, "HISS": 0.0, "r²SCAN": 0.07}, "Marcus's_barrier_eV": {"HSE06": 0.03, "DD-r²SCAN": 0.0, "HISS": 0.0, "r²SCAN": 0.07}, "emitted_light_eV": {"DD-r²SCAN": 0.06}, "absorbed_light_that_frees_the_carrier_eV": {"HSE06": 2.21, "DD-r²SCAN": 2.82, "HISS": 2.77, "r²SCAN": 1.85}, "direct_multiphonon_cross_section_at_300_K_cm²": {"HSE06": 3.4e-14, "DD-r²SCAN": 9.5e-14, "HISS": 8.5e-14, "r²SCAN": 9.9e-15}, "its_range_among_the_hybrids_in_decades": 0.4, "in_HSE06": {"coupling_eV_per_u½Å": 0.028, "coupling_taken_at": "C_O–Zn_Ga(+1)", "Sommerfeld_factor_at_300_K": 15.0, "coefficient_at_300_K_cm³_per_s": 7.6e-07, "cross_section_cm²": {"150 K": 6.1e-14, "450 K": 2.4e-14}, "its_activation_energy_near_300_K_eV": -0.02}}, "hole_capture": {"reaction": "C_O–Zn_Ga(+1) + h⁺ → C_O–Zn_Ga(+2)", "centre": "repulsive", "energy_released_eV": {"HSE06": 3.35, "DD-r²SCAN": 4.16, "HISS": 4.07, "r²SCAN": 2.44}, "Marcus's_barrier_eV": {"HSE06": 0.85, "DD-r²SCAN": 1.39, "HISS": 1.26, "r²SCAN": 0.37}, "emitted_light_eV": {"HSE06": 2.0, "DD-r²SCAN": 2.72, "HISS": 2.62, "r²SCAN": 1.17}, "its_width_at_0_K_eV": {"HSE06": 0.57, "DD-r²SCAN": 0.6, "HISS": 0.6, "r²SCAN": 0.55}, "absorbed_light_that_frees_the_carrier_eV": {"DD-r²SCAN": 5.48}, "doubts_on_the_cross_section": "A point charge overstates the repulsion of so heavy or weakly screened a carrier.", "direct_multiphonon_cross_section_at_300_K_cm²": {"HSE06": "under 1e-24", "DD-r²SCAN": "under 1e-24", "HISS": "under 1e-24", "r²SCAN": 1.1e-23}, "in_HSE06": {"coupling_eV_per_u½Å": 0.0058, "coupling_taken_at": "C_O–Zn_Ga(+2)", "Sommerfeld_factor_at_300_K": 1.4e-05}}, "agreement_between_methods": {"the_level_lies": {"in the gap's upper half": "HSE06, DD-r²SCAN, HISS and r²SCAN"}, "the_lower_barrier_on_the_curves_is": {"the electron's": "HSE06, DD-r²SCAN, HISS and r²SCAN"}, "the_electron's_capture_is": {"not inverted": "HSE06, HISS and r²SCAN", "inverted": "DD-r²SCAN"}, "the_hole's_capture_is": {"inverted": "HSE06, DD-r²SCAN, HISS and r²SCAN"}, "range_of_λ_among_the_hybrids_as_percent_of_its_mean": 10}, "atoms_in_HSE06": {"orbital_that_takes_the_carrier": "By Löwdin's projections at x = 0.5 and one k-point, which can make like atoms differ, it has 44% on C1 (mostly p), 12% on O1 (mostly p), 11% on O2 (mostly p), 7% on Zn1 (mostly s) and 6% on Ga1 (mostly s), and 1% on the half of the atoms that is furthest from the defect.", "bonds_and_near_distances_that_change_most_Å_from_+2_to_+1": ["Ga5–O1 2.563 → 2.316", "Ga4–O2 2.566 → 2.341", "C1–Zn1 2.091 → 1.946", "O1–C1 1.374 → 1.506", "O2–C1 1.377 → 1.505", "Ga5–O7 1.954 → 2.043"], "columns": "atom | place at x = 0, in Å from the defect's middle | move to x = 1, in Å | moments at x = 0 and 1, in μB | Bader charges likewise", "nearest_atoms": ["C1 | 0.26 0.00 -0.95 | -0.01 0.00 0.20 | 0.37 0.00 | 0.65 0.10", "Zn1 | -1.31 0.00 0.43 | 0.07 0.00 0.06 | 0.12 0.00 | 1.29 1.22", "O3 | -2.87 0.01 -0.62 | 0.01 0.00 0.08 | 0.00 0.00 | -1.32 -1.33", "O4 | -1.00 -1.68 1.38 | -0.03 -0.06 0.06 | 0.02 0.00 | -1.33 -1.33", "Ga1 | 2.32 -0.01 -0.96 | -0.08 0.00 -0.01 | 0.07 0.00 | 1.79 1.74", "Ga2 | 0.84 1.69 2.08 | -0.02 -0.01 0.00 | 0.00 0.00 | 2.01 2.02", "Ga3 | 0.85 -1.70 2.09 | -0.02 0.01 -0.01 | 0.00 0.00 | 2.01 2.02", "O6 | 0.57 0.00 2.97 | -0.01 0.00 0.02 | 0.00 0.00 | -1.33 -1.33", "Ga4 | -0.87 -3.16 0.01 | 0.02 0.09 -0.07 | 0.00 0.00 | 2.04 2.04", "Ga5 | -0.88 3.15 0.01 | 0.03 -0.10 -0.08 | 0.00 0.00 | 2.04 2.04", "O7 | -1.01 4.61 1.30 | 0.01 -0.02 -0.03 | 0.00 0.00 | -1.35 -1.35"]}, "curves_in_HSE06": {"columns": "x | Q in u½Å | the cell's energy in eV above its own minimum, of C_O–Zn_Ga(+2) | of C_O–Zn_Ga(+1). Brackets mark a point that the curve leaves out, as one charge's electrons are changing their state there or before it, and a dash one that wasn't obtained.", "points": ["-2.04 | -5.40 | (3.831) | –", "-1.05 | -2.79 | (1.276) | –", "-0.70 | -1.86 | 0.611 | (1.855)", "-0.36 | -0.94 | 0.151 | (1.431)", "0.00 | 0.00 | 0.000 | 0.903", "0.25 | 0.66 | 0.071 | 0.528", "0.50 | 1.33 | 0.275 | 0.236", "0.75 | 1.99 | 0.603 | 0.059", "1.00 | 2.65 | 1.046 | 0.000", "1.39 | 3.68 | 1.936 | 0.140", "1.80 | 4.77 | 3.144 | 0.604", "2.21 | 5.86 | 4.606 | 1.411", "2.63 | 6.97 | (6.231) | 2.624"]}, "host_crystal": {"primitive_cell_Å": ["0.0000 3.0398 0.0000", "-1.3888 0.0000 5.6410", "6.1283 -1.5199 0.0022"], "supercell_matrix": [[-2, -2, -1], [-4, 1, 0], [1, -1, -2]], "nearest_image_Å": 12.6, "means_over_directions_in_r²SCAN": {"optical_permittivity": 3.78, "static_permittivity": 11.0, "mean_longitudinal_optical_phonon_meV": 80}, "masses_of_one_band_and_valley_in_HSE06": {"electron": {"density_of_states": 0.27, "harmonic_mean": 0.27}, "hole": {"density_of_states": 3.7, "harmonic_mean": 3.6}}}, "notes_on_the_results": {"notes_with_values_in_HSE06_unless_they_name_another_method": ["In C_O–Zn_Ga(+2), C has left its site.", "C_O–Zn_Ga(+2) is never the lowest charge (a negative U), by at least 0.48 eV: +3 and 0 are equal at 2.94 eV from the valence band's edge, though their lowest states and its own aren't all on one kind of site.", "This C_O–Zn_Ga(+1) lies 0.50 eV above the lowest that was found at that charge, which lies on site 1 of Ga's 2 kinds (4 O at a mean 1.84 Å in the crystal) and site 3 of O's 3 kinds (3 Ga at a mean 1.87 Å in the crystal). The level between the two charges' lowest states, which needs a change of site, is at 2.85 eV from the valence band's edge.", "In C_O–Zn_Ga(+1), C has left its site.", "C_O–Zn_Ga(+1) is never the lowest charge (a negative U), by at least 0.40 eV: +3 and 0 are equal at 2.94 eV from the valence band's edge.", "At the other charge's structure C_O–Zn_Ga(+1) has a lower electronic state than the one whose values are given: by 0.07 eV in r²SCAN (net spin 0 μB)."]}, "run_times": ["HSE06 relaxation and search for lower electronic states in our DFT code, 4 runs (170 atoms): 22 to 32 s each on one H100.", "HSE06 in our DFT code: both charges' relaxations, the points of both curves, and the searches for lower electronic states (170 atoms): 225 s on one H100.", "HSE06 relaxation of the perfect supercell, and band edges in the primitive cell, in our DFT code (170 atoms): 19 s on one H200.", "HSE06 electron–phonon couplings with the band edges in our DFT code (170 atoms): 170 s on one H100.", "DD-r²SCAN in our DFT code: both charges' relaxations, the points of both curves, and the searches for lower electronic states (170 atoms): 371 s on one H100.", "DD-r²SCAN relaxation of the perfect supercell, and band edges in the primitive cell, in our DFT code (170 atoms): 17 s on one H200.", "HISS in our DFT code: both charges' relaxations, the points of both curves, and the searches for lower electronic states (170 atoms): 247 s on one H100.", "HISS relaxation of the perfect supercell, and band edges in the primitive cell, in our DFT code (170 atoms): 51 s on one H200.", "r²SCAN in our DFT code: both charges' relaxations, the points of both curves, and the searches for lower electronic states (170 atoms): 1,152 s on 32 vCPUs (AMD EPYC 9755).", "r²SCAN relaxation of the perfect supercell, and band edges in the primitive cell, in our DFT code (170 atoms): 20 s on 32 vCPUs (AMD EPYC)."]}